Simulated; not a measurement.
{"fragment": "Al(N(CH3)3)", "formula": "AlC3H9N", "face": "IrAl(110)", "about": "Part of a network of reactions for the thermal atomic layer deposition of IrAl on itself. The slab was cut from the crystal at rev-vdW-DF2's lattice (a = 3.006 Å), and is 6.5 Å thick, with its lowest 50% of atoms held and Al and Ir outermost. In rev-vdW-DF2 it had the lowest surface energy, by only 1 to 3%, of 8 endings of 5 low-index faces that aren't polar, each in its smallest cell, at chemical potentials midway between those of the film's equilibria with its two neighbouring solids. In rev-vdW-DF2's tests of this slab with Cl, CO and an adatom, a finer k-mesh than the energies' moved an energy of adsorption by up to 0.04 eV (2.2%), a wider cell (where the site was the same) by 0.02 eV (1.0%), and more held layers by 0.08 eV (4.1%), where the percentages are of those energies' mean size.", "method": "Plane-wave PAW DFT. rev-vdW-DF2 made the structures and vibrations, from starts that learned potentials proposed, and r²SCAN+rVV10, optB88-vdW and RPBE are single points on those structures. optB88-vdW is close kin to rev-vdW-DF2, so their agreement shows little, and RPBE has no dispersion, so it binds large fragments too weakly. A star marks what is adsorbed. Each fragment is alone in its cell on a clean face, where a film that grows is crowded and rough. Energies are electronic, with no zero-point energy unless they say so. The slab is Al32Ir32, with its lowest 32 atoms held, in a cell of 1.02 nm² by 25 Å, with a dipole correction. Its k-mesh is 2×2 shifted for structures and 3×3 for energies, which are extrapolated from a Gaussian smearing of 0.2 eV. Each energy had a search for lower electronic states. rev-vdW-DF2's also tested for a magnet, and the other methods have spin only where it found one. Free molecules and solids were relaxed in rev-vdW-DF2 too, in cells and meshes of their own, and each method has one cutoff for them and the slab. Atoms count as bonded within 1.22 times the sum of their covalent radii plus 0.1 Å, and hollows of different stacking aren't told apart. Wavenumbers are with the slab held still, so by the reduced mass the stretch of a bond to one of its atoms is too low, by up to about half where that atom is much the lighter.", "search": "The learned potential PET-MAD relaxed 112 starts, which were made by docking it at random sites. It then tried 96 changes to the lowest. Another learned potential relaxed 144 more starts. DFT relaxed 5 of the proposed structures.", "known_errors": ["Against 9 binding energies of H, O and small molecules on Ru, Rh and Ir, derived from measurements, the mean absolute error was 0.33 eV (29% of the mean size) in rev-vdW-DF2, 0.49 (43%) in r²SCAN+rVV10, 0.33 (29%) in optB88-vdW and 0.29 (25%) in RPBE. In rev-vdW-DF2, all of them were too strong. RPBE's error is mostly that of NH₃ and two alkanes, which it binds too weakly or not at all. In rev-vdW-DF2, 7 differences between them of over 0.2 eV (0.61 on average) were 25% off, and 100% had the right sign. So rev-vdW-DF2 missed our pass mark (0.2 eV and 25%, with differences under 50% off and 85% right in sign). Trends between faces are barely tested. No measured case had a halogen, a precursor or a large ligand, or was on Mo or a compound.", "In all 26 whole reactions that were checked against tabulated enthalpies (of metal halides, carbonyls and RuO₄), all four methods put the way from the gaseous precursor to the film too far uphill, by a mean 1.6 to 1.9 eV a molecule (47% to 57% of the mean size). Their spread doesn't show this error, and how it's shared among the steps is unknown.", "A random 75 early fragments were searched again, about three times as hard and from another seed. In rev-vdW-DF2 that found a state over 0.1 eV lower (3% of a mean formation energy) in 6 of them, by at most 0.8 eV. The larger ones among them had had about 50 to 65 starts on PET-MAD, where later ones have 112."], "formation_energy_eV": {"reaction": "Al(solid) + 3 CH4(g) + NH3(g) → Al(N(CH3)3)* + 3 H2(g)", "rev-vdW-DF2": 0.17, "r²SCAN+rVV10": 0.16, "optB88-vdW": 0.09, "RPBE": 1.49, "range": "1.40 eV, 293% of their mean size (0.08 eV without RPBE)", "signs": "agree"}, "in_rev-vdW-DF2": {"bonded": "Al to 2 Al and 2 Ir", "bonds_to_the_slab_Å": {"Al1–Ir(s)": [2.37, 2.37], "Al1–Al(s)": [2.83, 2.84]}, "own_bonds_Å": {"Al1–N6": 2.03, "C2–N6": 1.49, "N6–C7": 1.49, "N6–C11": 1.49}, "bader_charge_e": 1.7, "bader_charges_e": {"Al1": 1.74, "C2": 0.28, "N6": -1.17, "C7": 0.26, "C11": 0.28}, "work_function_eV": {"clean": 5.22, "with_it": 2.85}, "d_band_centre_of_the_bonded_atoms_when_clean_eV": -1.69, "largest_move_of_a_slab_atom_Å": 0.16, "wavenumbers_cm-1": "39 41 47 118 143 164 224 232 277 279 291 405 407 410 534 786 973 980 1035 1078 1081 1219 1224 1227 1392 1395 1425 1428 1431 1433 1453 1454 1460 2924 2928 2933 3006 3012 3014 3027 3038 3039", "structure_Å": "Al1 0.00 0.00 1.66; C2 -0.80 -0.96 4.26; H3 -0.97 -1.91 3.73; H4 -0.59 -1.14 5.32; H5 -1.70 -0.34 4.15; N6 0.36 -0.26 3.63; C7 1.58 -1.09 3.74; H8 1.42 -2.06 3.23; H9 2.42 -0.58 3.24; H10 1.82 -1.27 4.80; C11 0.58 1.07 4.27; H12 -0.33 1.68 4.17; H13 1.41 1.58 3.76; H14 0.82 0.93 5.34; Al(s) 1.79 -1.27 -0.13; Al(s) -1.82 1.29 -0.10; Ir(s) 0.87 1.25 -0.16; Ir(s) -0.89 -1.23 -0.16"}, "run_times": ["a search for a fragment's poses with the learned potential PET-MAD (78 atoms): 370 s on 16 vCPUs (AMD EPYC).", "relaxations with a learned potential, and not DFT (78 atoms): 16 s on one shared H100.", "rev-vdW-DF2 relaxation of a slab, 6 runs (64 to 78 atoms): 18 to 1,220 s each on 16 vCPUs (AMD EPYC, Intel Xeon).", "rev-vdW-DF2 single point on a slab, with a search for lower electronic states, 3 runs (64 to 78 atoms): 13 to 247 s each on 16 vCPUs (AMD EPYC, Intel Xeon).", "r²SCAN+rVV10 single point on a slab, with a search for lower electronic states, 2 runs (64 to 78 atoms): 79 to 304 s each on 16 vCPUs (AMD EPYC, Intel Xeon).", "optB88-vdW single point on a slab, with a search for lower electronic states, 2 runs (64 to 78 atoms): 30 to 48 s each on 16 vCPUs (AMD EPYC).", "RPBE single point on a slab, with a search for lower electronic states, 2 runs (64 to 78 atoms): 19 to 59 s each on 16 vCPUs (AMD EPYC, Intel Xeon).", "rev-vdW-DF2 force constants of an adsorbate by finite differences in the DFT code, 3 runs (78 atoms): 263 to 445 s each on 16 vCPUs (AMD EPYC, Intel Xeon)."]}